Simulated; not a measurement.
{"formula": "Cs3Pb2CuCl9", "space_group": "C2/m", "property": "Bader charges", "method": {"name": "r²SCAN+U+rVV10 (U = 3 eV on Cu), with Bader's analysis of the density", "program": "our DFT code", "known_error": "In our tests on over 100 crystals, our DFT code's and VASP's mean charges of an element differed by 0.01 e in the median, and by about 0.3 e at most, in perchlorates, where our DFT code's match a calculation with all the electrons."}, "notes": ["Sites are numbered by element in the order of the structure's list, and are given only where an element's atoms differ by 0.05 e or more.", "A Bader charge is not an oxidation state: in a salt it's usually smaller, and in an alloy it also counts how the atoms share the space.", "Our own script averages the atoms' charges, and gives any maximum of the density on a bond between two like atoms of a non-metal or metalloid to those atoms.", "The values leave out spin–orbit coupling.", "The remaining notes are on the crystal's structure and ground state.", "In our tests on five chlorides and bromides, the gap in r²SCAN with a U was up to 1.5 eV too narrow.", "r²SCAN+U+rVV10 can choose the wrong magnetic order, or give one to a crystal that really has none.", "Where Cu is beyond divalent, the gap and the moments can be false: r²SCAN with a U gave both to LaCuO₃, whose films are paramagnetic metals (Wang et al., arXiv:2504.07369, 2025).", "With a U, an order of the d orbitals can distort a crystal far more than it really does."], "caution": "The crystal's structure or ground state is in some doubt; see the notes after the results.", "values": {"mean_charges_e": {"Cs": 0.89, "Pb": 1.32, "Cu": 1.01, "Cl": -0.7}, "charges_of_unlike_sites_e": {"Cl1": -0.75, "Cl2": -0.71, "Cl3": -0.74, "Cl4": -0.67}, "mean_basin_volumes_Å3": {"Cs": 39.6, "Pb": 22.4, "Cu": 10.8, "Cl": 32.3}}, "structure": {"cell": {"a": 13.395, "b": 7.482, "c": 9.301, "beta": 92.73}, "sites": [["Cs", "2a", 0, 0, 0], ["Cs", "4i", 0.3318, 0, 0.6659], ["Pb", "4i", 0.3368, 0, 0.1875], ["Cu", "2c", 0, 0, 0.5], ["Cl", "2b", 0, 0.5, 0], ["Cl", "4e", 0.25, 0.25, 0], ["Cl", "4i", 0.1677, 0, 0.3422], ["Cl", "8j", 0.0696, 0.2194, 0.6497]], "relaxed_in": "r²SCAN+U+rVV10 (U = 3 eV on Cu)", "starting_structure": "a calculated one from the Alexandria database"}, "ground_state": {"method": "r²SCAN+U+rVV10", "program": "our DFT code", "energy_above_hull_meV_per_atom": 20, "magnetic_order": "antiferromagnetic"}, "notes_on_the_results": {"notes": ["The remaining notes are on the crystal's structure and ground state.", "The crystal's relaxation began in space group P-3m1 with 15 atoms in the primitive cell, and didn't keep that symmetry.", "The pattern of the opposed spins is in doubt, since the order that was lowest in rougher runs seems to lack a change of structure by which the ground state gained.", "Against the structure on which the magnetic orders were first compared, the lowest one's relaxation strains the crystal by up to 4.1% and shifts atoms by up to 0.20 Å.", "The ground state's band edges weren't searched for again with spin–orbit coupling, so its gap with that may be too wide."]}, "run_times": {"this_property": ["Our DFT code, r²SCAN+U+rVV10 single point with Bader charges (30 atoms, 144 k-points, spin-polarised): 1.8 min on 16 vCPUs (AMD EPYC)."]}}